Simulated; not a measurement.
{"material": "amorphous SiO₂/largely crystalline HfO₂ with an oxide layer of 50% Ge and 50% La", "family": "dipole layers between amorphous silica and largely crystalline hafnia", "design": {"dopant": "Ge", "codopant": "La", "share": 50}, "added_cations_1e14_per_cm2": {"Ge": 3.63, "La": 3.63}, "method": "Learned potentials made this structure. NEP89 quenched the two films, and PET-MAD relaxed them, and then, with every mass set to 25 u, melted the middle of the stack at 5000 K, held it at 3200 K for 4.5 ps, cooled it to 1400 K in 9 ps and then to 100 K, and relaxed it. r²SCAN at 500 eV (PAW, Γ point, dipole correction) then relaxed it for up to 12 steps, towards 0.12 eV/Å. Atoms tagged 0 stayed where the potentials put them, and those tagged 2 moved as one body. The undoped stacks' and crystalline oxides' values were calculated beforehand in the DFT code, with the same PAW files. A threshold shift is the vacuum step of a blank, which is the same stack with a layer of HfO₂, less this stack's.", "check_against_measurements": "This method missed its check: for six elements, differences between mean shifts were 0.32 V off, where 0.25 was allowed and predicting no change gives 0.44. That supports a large change's direction, and not its size. The other quantities are unchecked. No measured shift was compared for Ge.", "limits": "There is no silicon channel, gate metal or fixed charge, and the layer was put at the interface by hand. The potentials have no explicit long-range electrostatics. PET-MAD's energies favour large dipoles more than r²SCAN's do, so it probably exaggerates differences between layers. The slab's free faces can set its gap. The melt's height is fixed by an assumed volume for each oxide, which the added thickness mostly repeats.", "note": "This is one small glass. Its step scatters from glass to glass by 0.6 to 1.2 V, depending on the layer, so only the mean of many is a prediction. A state's shares are as the DFT code divides it among the atoms, and another division would give other shares.", "zero_of_the_shifts": "The blank only adds HfO₂ to HfO₂, which should shift nothing, yet its vacuum step lies 0.26 ± 0.05 V from that of the stack with no layer, for an unknown cause. So the zero of these shifts is unsure by about that much, and those from the blank were mostly more negative than the measured ones.", "threshold_shift_of_all_cells_V": {"mean": -0.325, "standard_error": 0.071, "cells": 128, "mean_from_the_stack_with_no_layer": -0.06}, "r2SCAN": {"vacuum_step_hafnia_less_silica_eV": -1.164, "slab_gap_eV": 3.825, "highest_filled_state_shares": {"Si": 0.0, "O": 0.94, "Hf": 0.05, "Ge": 0.0, "La": 0.0}, "lowest_empty_state_shares": {"Si": 0.06, "O": 0.57, "Hf": 0.04, "Ge": 0.16, "La": 0.17}, "threshold_shift_V": -0.62, "largest_force_left_eV_per_angstrom": 0.112, "dopants": {"Ge": {"effective_coordination_number": 3.97, "oxygen_bond_angstrom": 1.756, "share_of_its_oxygens_on_Si": 0.4, "share_of_its_oxygens_on_Hf": 0.47}, "La": {"effective_coordination_number": 4.7, "oxygen_bond_angstrom": 2.373, "share_of_its_oxygens_on_Si": 0.4, "share_of_its_oxygens_on_Hf": 0.47}}, "Si_O_Si_bridges": 42, "oxygens_on_one_Si": 12, "O_O_bonds": 0}, "structure_from_the_learned_potentials": {"cell_angstrom": [10.5, 10.5, 30.0], "elements": "Si Si Si O O Si O Si O O O O O Si O Si O Si O O O Si O O Si O O O O O Si Si Si O Si Si O Si O O O O Si O Si O O O O O Si Si O O O Si Si O O O Si O O Si O O O O O O O O O O Hf O Hf Hf Hf O O Hf O O O O O O Hf Hf O Hf Hf O O Hf Hf O O Hf Hf Hf O O O Hf O Hf O Hf Hf O O O O O Hf O O Hf O O O O O O O O O O Hf O O O O O Hf O O Hf O O O Hf O O Ge Ge O O O O La O O O O Ge Ge La O O La O O La", "tags": "0111111110000101010111011111001000110011111001111100000000010000100101112111222211211221122121221212212121112212111211221111212112112221212222211111111111111111111111", "positions_angstrom": [[6.223, 4.49, 6.819], [5.977, 4.527, 9.839], [8.229, 2.64, 10.902], [4.035, 0.399, 13.336], [6.655, 9.102, 10.763], [1.23, 5.83, 10.95], [0.882, 5.029, 9.62], [9.36, 7.34, 11.96], [2.238, 4.877, 11.794], [4.187, 0.811, 6.169], [7.568, 8.087, 6.27], [6.368, 3.982, 8.347], [7.666, 4.291, 6.071], [4.567, 6.659, 13.447], [9.73, 7.758, 7.752], [4.605, 1.47, 12.32], [4.166, 2.169, 8.363], [7.503, 2.134, 13.551], [9.373, 4.705, 8.006], [10.09, 2.651, 15.259], [4.52, 7.072, 17.041], [5.386, 5.988, 16.226], [4.89, 8.663, 6.624], [9.877, 9.928, 15.669], [8.424, 0.014, 15.407], [6.078, 6.094, 10.274], [6.092, 1.954, 12.816], [8.581, 2.695, 12.481], [3.679, 10.112, 8.462], [10.27, 10.38, 7.479], [7.254, 10.296, 9.74], [9.988, 9.17, 8.493], [6.169, 7.696, 7.079], [6.127, 0.39, 8.644], [6.846, 7.532, 10.201], [3.78, 4.292, 11.673], [9.416, 6.224, 5.722], [9.2, 7.764, 6.217], [9.557, 3.179, 10.168], [4.652, 5.424, 12.418], [4.543, 5.837, 14.852], [10.252, 8.594, 11.496], [1.24, 8.775, 10.732], [8.571, 9.499, 9.17], [10.389, 3.931, 9.018], [3.221, 7.503, 13.362], [7.838, 1.118, 10.493], [6.997, 3.666, 10.735], [1.885, 7.254, 10.673], [8.049, 0.682, 13.997], [9.216, 4.729, 6.376], [3.746, 9.859, 6.842], [6.428, 7.874, 8.703], [5.076, 3.48, 6.214], [2.205, 9.547, 6.302], [0.645, 10.102, 6.146], [0.906, 2.618, 6.476], [0.977, 9.071, 9.113], [0.717, 1.18, 5.674], [4.418, 4.184, 10.193], [3.995, 2.358, 6.743], [5.842, 6.102, 6.781], [2.51, 2.918, 6.35], [4.596, 0.791, 9.125], [4.62, 0.979, 10.736], [0.59, 2.769, 8.096], [10.373, 3.712, 5.8], [2.012, 9.763, 11.678], [10.183, 8.895, 5.451], [7.859, 0.991, 16.588], [3.626, 2.913, 18.456], [3.72, 2.85, 12.351], [9.792, 4.636, 22.727], [6.599, 3.54, 19.134], [8.026, 5.023, 19.05], [2.189, 3.917, 15.017], [1.043, 0.501, 23.02], [6.292, 8.409, 24.117], [2.788, 3.162, 24.119], [6.292, 9.883, 22.728], [4.546, 3.336, 20.699], [9.986, 1.971, 20.436], [6.291, 1.91, 22.534], [1.138, 0.68, 20.91], [4.536, 5.953, 20.85], [4.54, 1.866, 24.492], [1.042, 1.871, 24.492], [1.292, 3.152, 20.344], [3.679, 1.293, 17.116], [9.792, 3.164, 24.12], [2.793, 9.886, 22.734], [9.756, 7.426, 20.381], [6.289, 3.161, 24.119], [0.903, 5.986, 20.847], [1.042, 7.119, 24.493], [9.795, 8.414, 24.121], [6.096, 1.985, 20.435], [2.792, 1.913, 22.534], [4.576, 0.769, 20.9], [4.542, 0.499, 23.019], [4.539, 5.747, 23.013], [6.597, 2.621, 17.07], [6.295, 7.159, 22.53], [6.06, 1.211, 18.507], [8.038, 1.866, 24.49], [1.115, 9.896, 19.248], [7.968, 8.491, 20.388], [2.971, 1.975, 20.327], [8.043, 7.116, 24.486], [1.041, 5.752, 23.016], [6.082, 7.568, 20.428], [1.038, 4.313, 24.546], [5.102, 2.073, 16.018], [9.415, 3.702, 19.694], [1.259, 7.763, 15.342], [4.54, 4.307, 24.54], [0.859, 4.702, 19.168], [2.748, 5.585, 19.026], [9.798, 1.915, 22.536], [2.792, 8.411, 24.119], [2.689, 0.596, 18.827], [5.44, 4.608, 17.054], [8.213, 4.085, 17.118], [8.014, 1.115, 20.72], [8.04, 4.308, 24.542], [8.192, 5.942, 20.861], [9.794, 9.886, 22.732], [10.034, 8.686, 18.61], [9.785, 6.118, 18.668], [6.291, 4.633, 22.727], [2.794, 7.246, 20.421], [2.686, 8.417, 18.619], [4.543, 7.114, 24.486], [2.79, 7.163, 22.532], [9.802, 7.165, 22.533], [0.842, 3.758, 17.445], [8.04, 5.748, 23.015], [1.06, 8.49, 20.672], [2.789, 4.635, 22.731], [8.041, 0.497, 23.019], [4.544, 9.556, 24.544], [8.04, 9.558, 24.545], [1.044, 9.561, 24.549], [4.62, 4.684, 19.148], [6.908, 6.504, 15.701], [6.283, 6.117, 19.008], [4.282, 8.636, 17.812], [1.197, 2.897, 15.968], [2.009, 1.346, 16.04], [4.348, 8.435, 20.713], [9.782, 5.482, 15.171], [7.498, 3.222, 14.812], [9.926, 7.687, 16.436], [5.888, 7.625, 13.315], [8.693, 7.518, 13.456], [8.275, 7.046, 10.818], [4.016, 9.853, 16.604], [8.995, 3.993, 15.544], [7.212, 7.711, 14.424], [2.342, 9.677, 13.986], [5.831, 8.818, 18.644], [10.454, 6.071, 12.002], [1.574, 5.821, 14.22], [7.493, 9.078, 15.477], [10.078, 0.765, 18.882], [7.903, 10.112, 18.666]]}, "structure_after_r2SCAN": {"cell_angstrom": [10.5, 10.5, 30.0], "elements": "Si Si Si O O Si O Si O O O O O Si O Si O Si O O O Si O O Si O O O O O Si Si Si O Si Si O Si O O O O Si O Si O O O O O Si Si O O O Si Si O O O Si O O Si O O O O O O O O O O Hf O Hf Hf Hf O O Hf O O O O O O Hf Hf O Hf Hf O O Hf Hf O O Hf Hf Hf O O O Hf O Hf O Hf Hf O O O O O Hf O O Hf O O O O O O O O O O Hf O O O O O Hf O O Hf O O O Hf O O Ge Ge O O O O La O O O O Ge Ge La O O La O O La", "tags": "0111111110000101010111011111001000110011111001111100000000010000100101112111222211211221122121221212212121112212111211221111212112112221212222211111111111111111111111", "positions_angstrom": [[6.223, 4.49, 6.819], [6.012, 4.51, 9.851], [8.253, 2.615, 10.912], [4.039, 0.25, 13.33], [6.675, 9.078, 10.766], [1.324, 5.758, 10.888], [0.955, 4.995, 9.545], [9.418, 7.19, 11.907], [2.322, 4.781, 11.721], [4.187, 0.811, 6.169], [7.568, 8.087, 6.27], [6.368, 3.982, 8.347], [7.666, 4.291, 6.071], [4.698, 6.444, 13.505], [9.73, 7.758, 7.752], [4.642, 1.326, 12.341], [4.166, 2.169, 8.363], [7.587, 1.876, 13.55], [9.373, 4.705, 8.006], [10.322, 2.308, 15.235], [4.815, 6.663, 17.159], [5.643, 5.634, 16.239], [4.89, 8.663, 6.624], [10.115, 9.604, 15.454], [8.646, -0.286, 15.332], [6.054, 6.085, 10.268], [6.154, 1.738, 12.843], [8.612, 2.546, 12.487], [3.679, 10.112, 8.462], [10.27, 10.38, 7.479], [7.249, 10.284, 9.736], [9.988, 9.17, 8.493], [6.169, 7.696, 7.079], [6.127, 0.39, 8.644], [6.853, 7.512, 10.2], [3.853, 4.159, 11.66], [9.416, 6.224, 5.722], [9.2, 7.764, 6.217], [9.578, 3.197, 10.193], [4.745, 5.232, 12.449], [4.75, 5.592, 14.888], [10.288, 8.464, 11.459], [1.268, 8.699, 10.71], [8.571, 9.499, 9.17], [10.389, 3.931, 9.018], [3.348, 7.278, 13.424], [7.84, 1.117, 10.457], [7.046, 3.676, 10.765], [1.948, 7.195, 10.616], [8.168, 0.419, 13.955], [9.216, 4.729, 6.376], [3.746, 9.859, 6.842], [6.428, 7.874, 8.703], [5.076, 3.48, 6.214], [2.205, 9.547, 6.302], [0.645, 10.102, 6.146], [0.906, 2.618, 6.476], [0.977, 9.071, 9.113], [0.717, 1.18, 5.674], [4.468, 4.102, 10.178], [3.995, 2.358, 6.743], [5.842, 6.102, 6.781], [2.51, 2.918, 6.35], [4.596, 0.791, 9.125], [4.639, 0.903, 10.736], [0.59, 2.769, 8.096], [10.373, 3.712, 5.8], [2.031, 9.645, 11.702], [10.183, 8.895, 5.451], [8.178, 0.655, 16.577], [3.99, 2.489, 18.445], [3.785, 2.725, 12.346], [10.14, 4.191, 22.729], [6.914, 3.143, 19.158], [8.368, 4.596, 19.064], [2.364, 3.601, 14.912], [1.391, 0.056, 23.022], [6.64, 7.964, 24.119], [3.136, 2.717, 24.122], [6.64, 9.438, 22.73], [4.863, 2.912, 20.7], [10.332, 1.545, 20.44], [6.639, 1.465, 22.537], [1.481, 0.24, 20.916], [4.896, 5.52, 20.847], [4.888, 1.421, 24.494], [1.39, 1.426, 24.495], [1.632, 2.712, 20.312], [3.938, 0.907, 17.085], [10.14, 2.719, 24.122], [3.141, 9.441, 22.736], [10.092, 6.997, 20.382], [6.637, 2.716, 24.121], [1.238, 5.543, 20.851], [1.39, 6.674, 24.495], [10.143, 7.968, 24.124], [6.427, 1.577, 20.444], [3.14, 1.468, 22.536], [4.918, 0.343, 20.895], [4.89, 0.054, 23.021], [4.887, 5.302, 23.015], [6.876, 2.228, 17.081], [6.643, 6.714, 22.532], [6.412, 0.805, 18.53], [8.386, 1.421, 24.493], [1.445, 9.466, 19.263], [8.322, 8.07, 20.39], [3.312, 1.545, 20.324], [8.391, 6.671, 24.488], [1.389, 5.307, 23.019], [6.439, 7.137, 20.432], [1.386, 3.868, 24.548], [5.396, 1.655, 16.023], [9.753, 3.272, 19.704], [1.39, 7.408, 15.348], [4.888, 3.862, 24.543], [1.188, 4.28, 19.163], [3.073, 5.161, 19.04], [10.146, 1.47, 22.538], [3.14, 7.966, 24.122], [2.98, 0.202, 18.8], [5.732, 4.228, 17.023], [8.508, 3.69, 17.136], [8.357, 0.694, 20.719], [8.388, 3.863, 24.544], [8.529, 5.512, 20.874], [10.142, 9.44, 22.735], [10.362, 8.272, 18.593], [10.113, 5.697, 18.667], [6.639, 4.188, 22.73], [3.131, 6.816, 20.43], [3.027, 8.03, 18.664], [4.891, 6.669, 24.488], [3.138, 6.718, 22.535], [10.15, 6.72, 22.536], [1.186, 3.356, 17.424], [8.388, 5.303, 23.017], [1.385, 8.053, 20.684], [3.137, 4.19, 22.733], [8.39, 0.052, 23.022], [4.892, 9.111, 24.546], [8.388, 9.112, 24.547], [1.392, 9.116, 24.552], [4.954, 4.277, 19.142], [7.137, 6.205, 15.694], [6.644, 5.709, 18.996], [4.618, 8.262, 17.856], [1.448, 2.55, 15.903], [2.278, 1.001, 15.973], [4.696, 7.987, 20.727], [9.955, 5.144, 15.148], [7.671, 2.903, 14.861], [10.071, 7.357, 16.407], [6.019, 7.405, 13.345], [8.819, 7.271, 13.429], [8.282, 6.984, 10.793], [4.325, 9.467, 16.643], [9.211, 3.633, 15.53], [7.364, 7.439, 14.429], [2.374, 9.452, 13.993], [6.178, 8.417, 18.668], [10.524, 5.939, 11.909], [1.693, 5.513, 14.165], [7.705, 8.793, 15.486], [10.427, 0.355, 18.882], [8.237, 9.735, 18.676]]}, "run_times": ["melt and quench of 2 cells with the learned potential PET-MAD, 64 runs (166 atoms): 2,904 to 7,029 s each on 4 vCPUs (AMD EPYC, Intel Xeon).", "r²SCAN relaxation, 128 runs (166 atoms): 100 to 1,535 s each on 16 vCPUs (AMD EPYC, Intel Xeon).", "HSE06 single point, 4 runs (166 atoms): 404 to 807 s each on 16 vCPUs (AMD EPYC, Intel Xeon)."]}